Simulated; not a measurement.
{"formula": "LaRh2Ga5", "space_group": "Immm", "property": "Bader charges", "method": {"name": "r²SCAN, with Bader's analysis of the density", "program": "our DFT code", "known_error": "In our tests on over 100 crystals, our DFT code's and VASP's mean charges of an element differed by 0.01 e in the median, and by about 0.3 e at most, in perchlorates, where our DFT code's match a calculation with all the electrons."}, "notes": ["Sites are numbered by element in the order of the structure's list, and are given only where an element's atoms differ by 0.05 e or more.", "A Bader charge is not an oxidation state: in a salt it's usually smaller, and in an alloy it also counts how the atoms share the space.", "Our own script averages the atoms' charges, and gives any maximum of the density on a bond between two like atoms of a non-metal or metalloid to those atoms.", "Electrons between the atoms, as in an electride, count as an atom's unless the density has a maximum there."], "values": {"mean_charges_e": {"La": 1.56, "Rh": -1.12, "Ga": 0.14}, "charges_of_unlike_sites_e": {"Ga1": 0.18, "Ga2": 0.13}, "mean_basin_volumes_Å3": {"La": 22.9, "Rh": 20.5, "Ga": 16.3}}, "structure": {"cell": {"a": 4.105, "b": 7.037, "c": 10.081}, "sites": [["La", "2a", 0, 0, 0], ["Rh", "4j", 0.5, 0, 0.2659], ["Ga", "2d", 0.5, 0, 0.5], ["Ga", "8l", 0, 0.1928, 0.3491]], "relaxed_in": "r²SCAN", "starting_structure": "a calculated one from the Alexandria database"}, "ground_state": {"method": "r²SCAN", "program": "our DFT code", "energy_above_hull_meV_per_atom": 44, "magnetic_order": "none"}, "run_times": {"this_property": ["Our DFT code, r²SCAN single point with Bader charges (8 atoms, 576 k-points): 27 s on 4 vCPUs (AMD EPYC)."]}}